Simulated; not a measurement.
{"formula": "BaAu3Ga2", "space_group": "Cmcm", "property": "electric field gradients and quadrupole couplings", "method": {"name": "r²SCAN", "program": "dft", "known_error": "These runs use's own PAW data, which differ from the ground state's."}, "notes": ["The gradients are for atoms at rest. Vzz is the tensor's principal value of largest size. A coupling is the size of eQVzz/h, for the isotope's tabulated quadrupole moment Q (Stone, IAEA, INDC(NDS)-0833, 2021). A site's number counts its element's sites in the structure's order.", "Spin–orbit coupling is left out, which can move the gradients at and beside Au. In our tests it moved some heavy elements' by next to nothing, and Bi's in Bi₂Se₃ by over half."], "caution": "Some of these results are doubtful; see the notes after them.", "structure": {"cell": {"a": 10.988, "b": 8.527, "c": 5.643}, "sites": [["Ba", "4c", 0, 0.1757, 0.25], ["Au", "4c", 0, 0.5814, 0.25], ["Au", "8g", 0.1919, 0.7961, 0.25], ["Ga", "8e", 0.3041, 0, 0]], "relaxed_in": "r²SCAN", "starting_structure": "a calculated one from the Alexandria database"}, "values": {"sites": {"Ba": {"Vzz_1e21_V_per_m2": 4.77, "asymmetry": 0.35, "isotope": "137Ba", "quadrupole_coupling_size_MHz": 27.2, "highest_NQR_line_MHz": 13.9}, "Au1": {"Vzz_1e21_V_per_m2": -15.2, "asymmetry": 0.01, "Vzz_axis": "along a", "isotope": "197Au", "quadrupole_coupling_size_MHz": 201, "highest_NQR_line_MHz": 100}, "Au2": {"Vzz_1e21_V_per_m2": -25.6, "asymmetry": 0.89, "Vzz_axis": "at 34° to its shortest bond (to Ga)", "isotope": "197Au", "quadrupole_coupling_size_MHz": 339, "highest_NQR_line_MHz": 191}, "Ga": {"Vzz_1e21_V_per_m2": 4.87, "asymmetry": 0.18, "isotope": "69Ga", "quadrupole_coupling_size_MHz": 20.1, "highest_NQR_line_MHz": 10.1}}}, "ground_state": {"method": "r²SCAN", "program": "dft", "energy_above_hull_meV_per_atom": 0, "magnetic_order": "none"}, "notes_on_the_results": {"notes": ["By Löwdin's projections in the DFT code, Au1's d orbitals hold 9.61 electrons, and dxy + dx²−y² − (dxz + dyz)/2 − dz² is +0.08, with z along the axis of Vzz; Au2's d orbitals hold 9.63 electrons, and dxy + dx²−y² − (dxz + dyz)/2 − dz² is +0.08, with z along the axis of Vzz. These counts move charge from anions to cations, so they compare only between sites with like neighbours, and to about 0.03 electron. A positive imbalance makes Vzz more positive, but uneven p orbitals, which aren't counted, often outweigh it.", "The gradient at Au1 and Au2 is less sure than the known error says. Those of linear gold(I) were 11 to 38% too small, and those of square-planar gold(III) up to 1.9 mm/s off, most of all where the measured one is near zero.", "At Ba and Ga, a coarser mesh of k-points may change the gradient by up to a quarter, or by 0.04 × 10²¹ V/m² where it is small.", "Where the asymmetry is near 1, Vzz's sign and axis say little."]}, "run_times": {"this_property": ["r²SCAN single point with electric field gradients (12 atoms, 720 k-points): 96 s on 4 vCPUs (Intel Xeon).", "r²SCAN single point with electric field gradients on a coarser k-mesh as a check (12 atoms, 360 k-points): 72 s on 4 vCPUs (Intel Xeon).", "r²SCAN single point (12 atoms, 360 k-points): 20 s on 16 vCPUs (AMD EPYC).", "Together these used 17 vCPU-minutes."]}}